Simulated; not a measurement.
{"subject": "Diffusion of one Os adatom on Al(111)", "series": ["Adatoms on Al(111), in which the adatom changes", "Os adatoms on metals' close-packed faces, in which the substrate's metal changes"], "substrate": "The cell has Al₆₄ and one adatom, in 11.28 × 11.28 Å at 60°, and is 22.4 Å high. It was cut from the fcc crystal (a = 3.990 Å in r²SCAN+rVV10), with close-packed rows along x, and its lowest 32 atoms are held. The clean slab was relaxed in each semilocal method, also from one random shake, which found nothing lower by over 0.02 eV. No other reconstruction was tried, whatever the real face does.", "method": {"r²SCAN+rVV10": "Plane-wave PAW in the DFT code, with a cutoff of 570 eV (the middle of a smooth one), 3 × 3 k-points centred on Γ, Gaussian smearing of 0.15 eV extrapolated to zero, and a dipole correction. Sites and saddles were run without spin, unless a test of each found a lower magnetic state. Each site and saddle is converged to 0.03 eV/Å on DFT's own forces, and each saddle's DFT curvature along its path is negative or nearly zero, unless a doubt says otherwise. Forces had an SCF tolerance of 1e-6 eV an atom, which is looser than the default. Each energy had the default, and the program's search for lower electronic states.", "PBEsol": "Converged in the same way at its own lattice constant (+0.6%), with a cutoff of 420 eV. Its points began at r²SCAN+rVV10's, and it had no search of its own for other sites or paths.", "RPBE": "Converged in the same way at its own lattice constant (+1.9%), with a cutoff of 420 eV. Its points began at r²SCAN+rVV10's, and it had no search of its own for other sites or paths.", "search": "The learned potential PET-MAD-S v1.6.0 and then PET-OMAD-S v1.0.0, corrected to this case's 26 r²SCAN+rVV10 points, proposed the structures. From 6 unlike places it found 3 sites and traced 9 paths between sites, and 6 exchanges with one surface atom, of which DFT followed the lowest if it came within about 0.6 eV of the hops. Every energy here is DFT's, but which sites a saddle joins, and the stability of each point in other directions, rest on that corrected potential.", "left_out": "The energies have no zero-point or thermal part, and no spin–orbit coupling. The cell is neutral, and the surface has no defects but those named."}, "known_errors": ["Against 87 measured barriers on flat faces, mostly of metals, r²SCAN+rVV10's median error is 26% (0.08 eV), more often too high than too low, which misses our mark of 20%. Between cases that share an adatom or a substrate and differ by over 0.1 eV, it has the right order in 169 of 186 pairs, with a mean error of 47% of the mean difference. The measurements have errors too, and those of different laboratories sometimes differ severalfold. On the 67 that all three have, the median errors are 25% in r²SCAN+rVV10, 26% in PBEsol and 19% in RPBE.", "Against 26 measured adsorption energies of metal atoms, nearly all on metals, r²SCAN+rVV10's median error is 26% (0.53 eV; always guessing the measured median gives 15%), and it binds too strongly in 21. That misses our mark of 10%.", "A harder search from other starts, begun on another potential, was made for 24 random cases of this sort. It changed none of 31 barriers by over 0.03 eV, and 2 more had a value in only one of the searches. Rearranged structures are only met by chance, and it met one over 0.1 eV below the usual search's lowest in 1 of those cases. In one its lowest site was 1.6 eV (20%) higher.", "In 15 random cases on flat metals, two more layers with a finer k-mesh and more vacuum changed barriers by a mean of 0.01 eV (2% of their mean size) and at most 0.03 eV, and adsorption energies by a mean of 0.04 eV (1% or less of their mean size) and at most 0.14 eV. In 1 case the larger cell gave no barrier. In one more the two cells' lowest sites were unlike structures, 2.8 eV apart.", "In 11 random cases on flat metals, a wider cell changed barriers by a mean of 0.01 eV (3% of their mean size) and at most 0.07 eV, and adsorption energies by a mean of 0.04 eV (1% of their mean size) and at most 0.11 eV. In one more the two cells' lowest sites were unlike structures, 1.1 eV apart."], "meanings": "An adsorption energy is from the clean slab and the free atom, and is negative where the atom binds. A barrier for hopping is the highest saddle on the lowest route that was found from the adatom's lowest site to a copy of it, less that site's energy. A structure counts as rearranged, and not as a site, if an atom of the slab has left its place, or if the adatom lies over 2 Å below where it would touch the slab from above (by covalent radii). In an exchange the adatom takes a surface atom's place, and that atom becomes the adatom. Its barrier also counts from the lowest site.", "energies_eV": {"barrier for hopping, in the easiest direction": {"r²SCAN+rVV10": 0.369, "PBEsol": 0.511, "RPBE": 0.512}, "barrier for exchange with a surface atom": {"r²SCAN+rVV10": 0.062, "PBEsol": 0.033, "RPBE": 0.012}, "adsorption energy": {"r²SCAN+rVV10": -5.887, "PBEsol": -7.083, "RPBE": -5.733}, "energy after an exchange, from the adatom's lowest site": {"r²SCAN+rVV10": -2.551}}, "agreement_between_methods": ["The barrier for hopping spans 0.143 eV among these 3 methods, or 31% of their mean size.", "The adsorption energy spans 1.350 eV among these 3 methods, or 22% of their mean size.", "Of the easiest hop and exchange, exchange is lower in r²SCAN+rVV10, PBEsol and RPBE.", "They agree on the sign of each energy that more than one of them gives."], "rates_per_second": {"about": "At 25, 100, 250 and 400 °C, for crossing one copy of that saddle from the site that its barrier counts from, by transition-state theory with no tunnelling or recrossing. The prefactors haven't been checked against measurements, and an error of 0.1 eV in a barrier changes a rate 49-fold at 25 °C and 5.6-fold at 400 °C.", "hopping, in the easiest direction": {"prefactor": "6.2e12, 7.8e12, 1.1e13, 1.4e13 (assumed to be kT/h, so these rates may be tenfold off or more)", "r²SCAN+rVV10": "3.6e6, 8.1e7, 3.0e9, 2.4e10", "PBEsol": "1.4e4, 9.8e5, 1.3e8, 2.1e9", "RPBE": "1.4e4, 9.5e5, 1.3e8, 2.1e9", "fastest_over_slowest": "2.6e2, 85, 24, 12"}, "exchange with a surface atom": {"prefactor": "6.2e12, 7.8e12, 1.1e13, 1.4e13 (assumed to be kT/h, so these rates may be tenfold off or more)", "note": "The barrier is under 3 kT from 25 °C in r²SCAN+rVV10, PBEsol and RPBE. The motion is then no longer by separate hops, and the rate is only a scale.", "r²SCAN+rVV10": "5.6e11, 1.1e12, 2.8e12, 4.8e12", "PBEsol": "1.7e12, 2.8e12, 5.2e12, 7.9e12", "RPBE": "3.9e12, 5.4e12, 8.4e12, 1.1e13", "fastest_over_slowest": "7, 4.7, 3, 2.4"}}, "routes_in_r²SCAN+rVV10": {"barrier for hopping, in the easiest direction": "Routes of this height span the whole plane. On the corrected potential one of them has 3 moves, of 0.8, 1.6 and 0.8 Å, and advances by (2.8, 0.0) Å.", "barrier for exchange with a surface atom": "On the corrected potential the Al atom that is pushed out ends 1.7 Å from where the adatom was."}, "sites_and_saddles_in_r²SCAN+rVV10": {"lowest site": {"nearest_neighbours_A": "1 Al at 2.30, 2 Al at 2.35, 1 Al at 2.54, 2 Al at 2.70", "height_over_the_clean_slab's_outermost_atom_A": 0.94, "most_displaced_atom_of_the_slab": "Al, by 0.86 Å", "adatom's_Hirshfeld_moment_muB": 0.0, "change_in_the_work_function_eV": 0.13, "atoms_around_the_adatom_A": "Os 0.00 0.00 0.00; Al 1.68 0.97 -1.23; Al -2.25 0.50 -0.49; Al -0.70 -2.20 -0.49; Al -0.39 -0.23 -2.50; Al 2.02 -1.65 -0.70; Al -0.42 2.57 -0.70; Al -3.47 -2.00 -0.94; Al 2.41 -0.31 -3.35; Al 0.94 2.24 -3.35"}, "saddle of the hop": {"energy_over_the_lowest_site_eV": 0.369, "place": "0.5 Å from an fcc hollow (above no atom of the second layer)", "nearest_neighbours_A": "1 Al at 2.28, 2 Al at 2.41", "height_over_the_clean_slab's_outermost_atom_A": 1.38, "most_displaced_atom_of_the_slab": "Al, by 0.62 Å", "adatom's_Hirshfeld_moment_muB": 0.0, "change_in_the_work_function_eV": 0.09, "adatom's_rough_share_of_the_motion_along_the_path": 0.33, "atoms_around_the_adatom_A": "Os 0.00 0.00 0.00; Al 1.24 -0.73 -1.76; Al -0.67 1.96 -1.23; Al -2.03 -0.41 -1.23; Al 2.02 1.66 -0.90; Al -0.44 -2.62 -0.92; Al 0.93 1.10 -3.72; Al -0.50 -1.38 -3.72; Al 3.87 -0.60 -1.37; Al 2.45 -3.07 -1.38"}, "saddle of the exchange": {"energy_over_the_lowest_site_eV": 0.062, "nearest_neighbours_A": "1 Al at 2.31, 1 Al at 2.35, 1 Al at 2.37, 1 Al at 2.46, 1 Al at 2.63", "height_over_the_clean_slab's_outermost_atom_A": 0.99, "most_displaced_atom_of_the_slab": "Al, by 1.33 Å, with its neighbours 1 Os at 2.37, 1 Al at 2.53 Å", "adatom's_Hirshfeld_moment_muB": 0.0, "change_in_the_work_function_eV": 0.12, "adatom's_rough_share_of_the_motion_along_the_path": 0.15, "atoms_around_the_adatom_A": "Os 0.00 0.00 0.00; Al -0.07 -2.10 -0.96; Al -1.78 1.38 -0.67; Al 1.76 1.58 0.17; Al 0.09 0.30 -2.44; Al 2.33 -0.97 -0.77; Al -2.59 -1.22 -0.77; Al -0.01 3.54 -0.96; Al 1.38 -2.18 -3.31"}, "end of the exchange": {"energy_over_the_lowest_site_eV": -2.551, "nearest_neighbours_A": "1 Al at 2.44, 4 Al at 2.45, 2 Al at 2.67, 1 Al at 2.71, 1 Al at 2.81", "height_over_the_clean_slab's_outermost_atom_A": -0.54, "most_displaced_atom_of_the_slab": "Al, by 1.46 Å, with its neighbours 1 Os at 2.45, 2 Al at 2.59 Å", "adatom's_Hirshfeld_moment_muB": 0.0, "change_in_the_work_function_eV": -0.03, "atoms_around_the_adatom_A": "Os 0.00 0.00 0.00; Al 2.29 -0.41 0.74; Al 0.79 2.19 0.74; Al -1.47 -0.85 1.77; Al 0.68 -1.36 -1.92; Al -0.84 1.27 -1.92; Al 0.43 -2.59 0.50; Al -2.03 1.67 0.50; Al -2.05 -1.19 -1.31; Al 1.96 1.13 -1.66; Al -2.40 -3.06 0.79; Al -3.85 -0.55 0.79; Al 0.63 0.36 -4.06; Al 3.52 -1.27 -1.78; Al 0.66 3.69 -1.78"}, "other site 1": {"energy_over_the_lowest_site_eV": 0.015, "place": "a bridge", "nearest_neighbours_A": "2 Al at 2.31, 1 Al at 2.48, 1 Al at 2.53", "height_over_the_clean_slab's_outermost_atom_A": 1.46, "most_displaced_atom_of_the_slab": "Al, by 0.43 Å", "adatom's_Hirshfeld_moment_muB": 0.0, "change_in_the_work_function_eV": -0.02, "atoms_around_the_adatom_A": "Os 0.00 0.00 0.00; Al 1.72 0.11 -1.54; Al -1.72 0.11 -1.54; Al 0.00 -2.15 -1.23; Al 0.00 2.26 -1.14; Al 0.00 -0.70 -3.79; Al 2.91 -2.40 -1.46; Al -2.92 -2.40 -1.45; Al 2.89 2.59 -1.47; Al -2.89 2.59 -1.47"}}, "clean_surface": {"work_function_eV": {"r²SCAN+rVV10": 4.14, "PBEsol": 4.09, "RPBE": 3.94}}, "free_atom": {"moment_muB": {"r²SCAN+rVV10": 4.0, "PBEsol": 4.0, "RPBE": 4.0}}, "notes_on_the_results": {"doubts": ["At the lowest site the atom lies at least partly within the top layer, so it is no ordinary adatom, and a hop's barrier includes its climb out."]}, "run_times": ["r²SCAN+rVV10 relaxation of a bulk metal in the DFT code (1 atoms): 7 s on 8 vCPUs (AMD EPYC).", "r²SCAN+rVV10 relaxation of a clean slab (64 atoms): 74 s on 16 vCPUs (AMD EPYC).", "search for sites and paths on the learned potential PET-MAD-S v1.6.0 (65 atoms): 218 s on 8 vCPUs (Intel Xeon).", "r²SCAN+rVV10 single points that steer the search in the DFT code, 8 runs (65 atoms): 9 to 16 s each on one H100.", "search for sites and paths on the learned potential PET-OMAD-S v1.0.0, corrected to the DFT points so far, 4 runs (65 atoms): 179 to 593 s each on 8 vCPUs (AMD EPYC, Intel Xeon).", "r²SCAN+rVV10 points that settle a minimum, and its search for lower states, in the DFT code, 3 runs (65 atoms): 26 to 32 s each on one H100.", "r²SCAN+rVV10 points that settle a saddle, and its search for lower states, in the DFT code, 2 runs (65 atoms): 29 to 50 s each on one H100.", "r²SCAN+rVV10 single point of a clean slab, with the search for lower states, in the DFT code (64 atoms): 110 s on 16 vCPUs (AMD EPYC).", "r²SCAN+rVV10 states of a free atom in the DFT code (1 atoms): 363 s on 8 vCPUs (AMD EPYC).", "PBEsol relaxation of a bulk metal in the DFT code (1 atoms): 5 s on 8 vCPUs (AMD EPYC).", "PBEsol relaxation of a clean slab, 2 runs (64 atoms): 7 to 40 s each on 16 vCPUs (AMD EPYC).", "PBEsol single point of a clean slab, with the search for lower states, in the DFT code (64 atoms): 60 s on 16 vCPUs (AMD EPYC).", "PBEsol states of a free atom in the DFT code (1 atoms): 23 s on 8 vCPUs (AMD EPYC).", "PBEsol points that settle a minimum, and its search for lower states, in the DFT code, 2 runs (65 atoms): 18 to 24 s each on one H100.", "PBEsol points that settle a saddle, and its search for lower states, in the DFT code, 2 runs (65 atoms): 20 to 27 s each on one H100.", "RPBE relaxation of a bulk metal in the DFT code (1 atoms): 6 s on 8 vCPUs (AMD EPYC).", "RPBE relaxation of a clean slab, 2 runs (64 atoms): 7 to 44 s each on 16 vCPUs (AMD EPYC).", "RPBE single point of a clean slab, with the search for lower states, in the DFT code (64 atoms): 57 s on 16 vCPUs (AMD EPYC).", "RPBE states of a free atom in the DFT code (1 atoms): 55 s on 8 vCPUs (AMD EPYC).", "RPBE points that settle a minimum, and its search for lower states, in the DFT code, 2 runs (65 atoms): 19 to 25 s each on one H100.", "RPBE points that settle a saddle, and its search for lower states, in the DFT code, 2 runs (65 atoms): 27 to 29 s each on one H100."]}